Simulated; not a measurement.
{"formula": "GdZnPO", "space_group": "R-3m", "property": "magnetocrystalline anisotropy and orbital moments", "method": {"name": "r²SCAN with spin–orbit coupling, in the projected form, by second variation, and then self-consistently", "program": "dft", "known_error": "On insulators of Gd and Eu in our tests, the results that passed our checks missed the measured anisotropy by up to 0.4 meV for each such atom. r²SCAN has no unique form for spins that can tilt. On 60 random magnets with small cells, in the DFT code but with older PAW data and coarser k-meshes, the spin–orbit part in its multicollinear form, which we trust less, differed from the projected form's by a median of 21%, and had the other sign for 6."}, "notes": ["These values belong to the calculated collinear order, which may well not be the real one, and another order would have others.", "A half-filled f shell has next to no orbital moment, so its own anisotropy is small. In our tests on gadolinium and on compounds of it and of europium, the results that passed our checks missed the measured anisotropy by up to 0.4 meV for each such atom in insulators, in r²SCAN, and by up to 1.8 in metals, in PBEsol.", "The anisotropy is for 0 K, and includes the dipolar energy. We haven't tested the orbital moments against measurements.", "The remaining notes are on the crystal's structure and ground state.", "The gap in r²SCAN is typically 20 to 30% too narrow, by our tests.", "r²SCAN can choose the wrong magnetic order, or give one to a crystal that really has none."], "caution": "The crystal's structure or ground state is in some doubt; see the notes after the results.", "structure": {"cell": {"a": 3.91, "c": 30.517}, "sites": [["Gd", "6c", 0, 0, 0.1196], ["Zn", "6c", 0, 0, 0.3037], ["P", "6c", 0, 0, 0.387], ["O", "6c", 0, 0, 0.1946]], "relaxed_in": "r²SCAN", "starting_structure": "a calculated one from the Materials Project"}, "values": {"anisotropy_constant_MJ_per_m3": 0.067, "anisotropy_energy_meV_per_magnetic_atom": 0.028, "easy_axis": "a", "hard_axis": "[0.50 1 0.05]", "direction_is_clear_of_the_known_error": false, "orbital_moments_μB": {"spins along a": {"Gd": 0.018}, "spins along [0.50 1 −0.26]": {"Gd": 0.017}}}, "ground_state": {"method": "r²SCAN", "program": "dft", "energy_above_hull_meV_per_atom": 0, "magnetic_order": "antiferromagnetic"}, "notes_on_the_results": {"notes": ["In the calculated order, spins are opposed in 2/3 of the Gd–Gd pairs at 3.65 Å and in 2/3 at 3.91 Å. The real crystal's pattern can be another.", "Spin–orbit coupling is added to the collinear state by second variation, and then self-consistently. In r²SCAN the spin moments within atomic spheres are Gd ±6.85 μB. Without spin–orbit coupling, and on a rough k-mesh, the gap is about 1.3 eV. With the coupling, the narrowest in the self-consistent runs is 1.31 eV.", "The easiest direction comes out as a. Spins along [0.50 1 −0.26] cost 0.0280 meV per magnetic atom more, and along [0.50 1 0.05], the hardest, 0.1836. The barrier between the first two is K = 0.067 MJ/m³. K is less than semilocal functionals can miss by for half-filled f shells, so which direction is easier isn't settled. The order has less symmetry than the crystal, and this is for the domain whose spins are reversed by the shortest step along [110] and kept by that along a.", "In meV per magnetic atom, the energy along [0.50 1 −0.26] less that along a is made of +0.0028 from spin–orbit coupling in second variation, +0.0016 from making it self-consistent and +0.0236 from the dipolar fields between the atoms (without a sample's shape). Half the change in each element's spin–orbit energy is Gd −0.0045, Zn −0.0021, P +0.0013, O +0.0019. That splits what two elements cause together equally between them, and would add up to the first part if second order were exact. Here the shares add up to −0.0035, which is far from it, so they are at best a rough guide to which element causes the anisotropy.", "Orbital moments are means over a site's atoms, projected on orthogonalised (Löwdin) atomic orbitals, in second variation, and positive where parallel to the atom's spin.", "The dipolar part is summed over the spin density of the run without spin–orbit coupling. It leaves out each atom's field on itself, taking an atom to be all the points that lie nearest to it. With touching spheres as the atoms, it would be +0.0231 meV per magnetic atom, in place of +0.0236.", "In its projected form, r²SCAN sees the spin density only along the direction that is being tested, so a tilt of the spins away from that direction has no exchange field.", "The finest k-mesh has 288 points, with a smearing of 0.05 eV. The directions are compared by their free energies at that smearing. The PAW data and the cutoff, of 594 eV, are the defaults of the DFT code.", "The remaining notes are on the crystal's structure and ground state.", "Learned potentials relaxed some other structures of this formula and put them higher, and DFT didn't calculate them, so one may still be lower."]}, "run_times": {"this_property": ["r²SCAN single point (16 atoms, 36 k-points, spin-polarised): 14 s on 8 vCPUs (Intel Xeon).", "NumPy and SciPy, dipolar sum over the spin density: 6 s on 8 vCPUs (Intel Xeon).", "r²SCAN single point with force-theorem magnetic anisotropy, continued from the converged state, 2 runs (16 atoms, 36 k-points, spin-polarised): 49 s and 3.1 min (288-point k-mesh for the non-self-consistent bands) on 8 vCPUs (Intel Xeon).", "r²SCAN+SOC single point, 4 runs (16 atoms, 288 k-points, non-collinear): 6.3 to 8.0 min each on 8 vCPUs (Intel Xeon), summing to 28 min.", "Together these used 4.2 vCPU-hours."]}}